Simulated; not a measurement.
{"formula": "HfRh6SiP3", "space_group": "P-6", "property": "electric field gradients and quadrupole couplings", "method": {"name": "r²SCAN", "program": "dft", "known_error": "In our tests on 74 crystals, 83 quadrupole couplings of various elements lay typically 10% from the measured ones, and within 25% four times in five, though small ones can be far off."}, "notes": ["The gradients are for atoms at rest. Vzz is the tensor's principal value of largest size. A coupling is the size of eQVzz/h, for the isotope's tabulated quadrupole moment Q (Stone, IAEA, INDC(NDS)-0833, 2021). A site's number counts its element's sites in the structure's order.", "Spin–orbit coupling is left out, which can move the gradients at and beside Hf. In our tests it moved some heavy elements' by next to nothing, and Bi's in Bi₂Se₃ by over half."], "caution": "Some of these results are doubtful; see the notes after them.", "values": {"sites": {"Hf": {"Vzz_1e21_V_per_m2": -3.13, "asymmetry": 0.0, "Vzz_axis": "along c", "isotope": "177Hf", "quadrupole_coupling_size_MHz": 255, "highest_NQR_line_MHz": 54.6}, "Rh1": {"Vzz_1e21_V_per_m2": -4.85, "asymmetry": 0.56}, "Rh2": {"Vzz_1e21_V_per_m2": -2.73, "asymmetry": 0.14}, "Si": {"Vzz_1e21_V_per_m2": -0.22, "asymmetry": 0.0}, "P": {"Vzz_1e21_V_per_m2": 4.74, "asymmetry": 0.65}}}, "structure": {"cell": {"a": 6.969, "c": 3.685}, "sites": [["Hf", "1a", 0, 0, 0], ["Rh", "3j", 0.4907, 0.0696, 0], ["Rh", "3k", 0.1695, 0.7846, 0.5], ["Si", "1c", "1/3", "2/3", 0], ["P", "3k", 0.367, 0.1709, 0.5]], "relaxed_in": "r²SCAN", "starting_structure": "a calculated one, made by putting other elements into a structure from the Materials Project or the Crystallography Open Database and relaxing it with the learned potential PET-OMat"}, "ground_state": {"method": "r²SCAN", "program": "dft", "energy_above_hull_meV_per_atom": 53, "magnetic_order": "none"}, "notes_on_the_results": {"notes": ["At Rh1, Rh2, Si and P, a coarser mesh of k-points may change the gradient by up to a quarter, or by 0.04 × 10²¹ V/m² where it is small."]}, "run_times": {"this_property": ["r²SCAN single point with electric field gradients (11 atoms, 1,377 k-points): 18 s on 16 vCPUs (AMD EPYC).", "r²SCAN single point with electric field gradients (11 atoms, 686 k-points): 32 s on 4 vCPUs (AMD EPYC).", "Together these used 6.9 vCPU-minutes."]}}